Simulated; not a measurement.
{"property": "XPS core-level shifts at a defect", "host": "bixbyite Sc₂O₃", "formula": "Sc2O3", "space_group": "Ia-3", "defect": "F on a site of O next to an interstitial H", "symbol": "F_O–H_i(0)", "charge": 0, "series": ["Core-level shifts of F in bixbyite Sc₂O₃", "Core-level shifts of the host's atoms around a guest on a site of O next to an interstitial H in bixbyite Sc₂O₃"], "method": "Every value is calculated by DFT, and not measured, in the plane-wave PAW program VASP 6.6.1. The cell has 160 sites, on a lattice from r²SCAN in our DFT code, with one mean-value k-point, a cutoff of 410 eV and the PAW files F, H, O and Sc_sv. The start is the lowest state of this charge in an earlier search of many sites, shapes and spins, in r²SCAN and HSE06. Its relaxation is in the meta-GGA r²SCAN, as a closed shell. That state's bonds, charges and core levels are used to choose at most three atoms, within 5.5 Å of the defect. On that structure, r²SCAN, the screened hybrid HSE06 and the GGA PBEsol give each one's binding energy as the difference of two total energies (ΔSCF), without and with a whole core hole. Its electron leaves the cell, the valence electrons relax, and the atoms and the other core electrons are held. The hole has no spin, and there is no spin–orbit coupling. Such an energy holds a constant of the PAW file, so only its shift is given, from a reference in the same supercell. Our own code aligns each cell with the perfect one by its far atoms' core levels, and takes out the potential of a charged defect's images, as Kumagai and Oba's point charges (Phys. Rev. B 89, 195205) in the crystal's calculated static permittivity. Bader charges are from critic2, with the smooth valence density summed in the whole density's basins, so they can differ from all-electron ones. The warm-ups start from neutral atoms' density, which in a charged cell draws a harmless warning from VASP's mixer (BRMIX).", "definitions": "A positive shift is to a higher binding energy. It's that between two peaks of one sample, with one Fermi level, in the limit of few defects. A defect that moves the Fermi level also moves all the peaks together, which isn't counted. A charged defect's own potential is counted, with no screening by free carriers or by a nearby defect of the other sign. The initial-state part is from the Kohn–Sham core level in the ground state, and the screening part is the rest, which is negative where the electrons screen the hole better than at the reference. The final state is the one that an SCF with a closed shell reached, and there are no satellites, widths or intensities. Few atoms lie beside a dilute defect, so a shift doesn't show that its peak could be seen. A small v is a vacancy.", "lab_check": "This method missed its lab check, whose mark was a mean miss of 25%. On 36 shifts of a host's atom with one or two known bonds changed, r²SCAN's mean miss was 0.63 eV, or 56% of the measured shifts' mean size (59% in HSE06 and 52% in PBEsol). Of the 34 that were measured at 0.3 eV or more, it gave 33 the right sign and 1 almost no shift, but it gave the smaller shift of Si–H in silicon the wrong sign. All are lines of O, C, Si, Ge or As, so no metal's line was checked, and none was measured at a lone defect in a bulk crystal. They are of the same bond at a surface, at an interface or in a film, where its strain, screening and charge differ. Our shift was too large in 13 of the 14 where our defect was charged (mostly O–H), and too small in 15 of the 22 where it was neutral. On 6 shifts between two forms of a guest, mostly in heavily doped or implanted samples, r²SCAN's mean miss was 2.55 eV (89%), with every sign right. Most of that miss is from two shifts in SiO₂ between forms of opposite charge, which it made about 2.5 times too large.", "known_error": "In our tests in r²SCAN, a cell about twice as large moved 35 shifts at 16 charged defects by a mean 0.02 eV (1.5% of their mean size) and at most 0.08, and 12 shifts at 6 neutral ones by a mean 0.04 eV (6%) and at most 0.15, at a deep defect in silicon. A cutoff of 600 eV with harder PAW files for the light elements moved 20 shifts by a mean 0.01 eV (0.7%). Like atoms' core levels in the perfect cells differ by up to 0.04 eV, and mostly by under 0.01, so a shift of under 0.1 eV means little. Searching 61 defects again, with three times the random moves, found a lower state at 7 of their 183 stable charges (4%).", "notes": ["H has no core level."], "lines": [{"line": "F 1s", "atom": "F2", "which": "the defect's own F", "neighbours_in_r²SCAN": "4 Sc at 2.16 to 2.47 Å and 5 O at 2.68 to 2.76 Å", "Bader_charge_in_r²SCAN_e": -0.84, "against": "the line of F_O(+1) in the same crystal", "shift_eV": {"r²SCAN": -0.51, "HSE06": -0.53, "PBEsol": -0.5}, "agreement_between_methods": "The three methods agree on the sign. They span 0.03 eV, or 6% of their mean size.", "parts_in_r²SCAN_eV": {"initial_state": -0.49, "screening": -0.02}, "alignment_and_images_included_in_r²SCAN_eV": -0.19, "reference_sites_in_r²SCAN": [{"neighbours": "4 Sc at 2.18 to 2.31 Å and 5 O at 2.69 to 2.75 Å", "Bader_charge_e": -0.84}]}, {"line": "Sc 2p", "atom": "Sc3", "which": "the Sc whose bonds the defect changes most, or one of several such, which is on or near a site of its own, 2.0 Å from the nearest part of the defect", "neighbours_in_r²SCAN": "1 H at 1.97 Å, 5 O at 2.05 to 2.20 Å and 1 F at 2.47 Å", "Bader_charge_in_r²SCAN_e": 2.03, "against": "the line of Sc on the same kind of site in the perfect crystal", "shift_eV": {"r²SCAN": -0.27, "HSE06": -0.33, "PBEsol": -0.28}, "shift_from_the_mean_line_of_all_its_sites_eV": {"r²SCAN": -0.3, "HSE06": -0.36, "PBEsol": -0.3}, "agreement_between_methods": "The three methods agree on the sign. They span 0.06 eV, or 20% of their mean size.", "parts_in_r²SCAN_eV": {"initial_state": -0.06, "screening": -0.21}, "alignment_and_images_included_in_r²SCAN_eV": 0.02, "reference_sites_in_r²SCAN": [{"share": 0.25, "neighbours": "6 O at 2.12 Å", "Bader_charge_e": 2.08, "shift_from_the_mean_eV": 0.07}, {"is_this_atom's": true, "share": 0.75, "neighbours": "6 O at 2.08 to 2.16 Å", "Bader_charge_e": 2.07, "shift_from_the_mean_eV": -0.02}]}, {"line": "O 1s", "atom": "O19", "which": "of the O at and around the defect, the one with the largest initial-state shift, which is on or near a site of its own, 4.2 Å from the nearest part of the defect", "neighbours_in_r²SCAN": "4 Sc at 2.03 to 2.18 Å", "Bader_charge_in_r²SCAN_e": -1.37, "against": "the line of O in the perfect crystal", "shift_eV": {"r²SCAN": 0.25, "HSE06": 0.26, "PBEsol": 0.24}, "agreement_between_methods": "The three methods agree on the sign. They span 0.02 eV, or 8% of their mean size.", "parts_in_r²SCAN_eV": {"initial_state": 0.22, "screening": 0.03}, "alignment_and_images_included_in_r²SCAN_eV": 0.02, "reference_sites_in_r²SCAN": [{"neighbours": "4 Sc at 2.08 to 2.16 Å", "Bader_charge_e": -1.38}]}], "structure_in_r²SCAN": {"shape": "One H lies between the sites, with 4 Sc at 1.97 to 2.31 Å and 3 O at 2.31 to 2.33 Å. One F lies on a 4-fold site of O, with 4 Sc at 2.16 to 2.47 Å and 5 O at 2.68 to 2.76 Å. Those two atoms are 4.33 Å apart.", "largest_force_eV_per_Å": 0.04, "triplet_above_the_closed_shell_at_this_structure_and_k_point_eV": 4.19, "nearest_and_most_shifted_atoms": {"columns": "atom, x, y and z (Å from the defect's middle), Bader charge (e), and initial-state shift (eV; F 1s, O 1s and Sc 2p) from its own site in the perfect crystal, or for one of the defect's own atoms from its reference", "rows": ["H1 1.355 -1.327 -1.045 -0.59 –", "F2 -1.355 1.327 1.046 -0.84 -0.49", "Sc3 0.139 -0.456 0.229 +2.03 -0.06", "Sc4 2.694 -2.632 -0.088 +2.06 -0.03", "Sc5 2.311 0.028 -2.364 +2.06 +0.02", "Sc6 -2.962 2.259 -0.059 +2.07 +0.22", "Sc7 0.005 2.209 2.535 +2.08 +0.27", "Sc8 -2.554 0.038 2.493 +2.07 +0.24", "O9 3.596 -1.418 -1.600 -1.36 -0.18", "Sc10 0.009 -2.646 -2.388 +2.08 +0.10", "O11 0.787 0.933 -1.151 -1.36 -0.10", "O12 1.258 -1.898 1.215 -1.35 -0.08", "O13 1.223 -3.744 -1.051 -1.37 -0.07", "O14 1.341 -1.426 -3.481 -1.37 -0.06", "O15 -1.091 -1.309 -1.179 -1.37 -0.01", "O16 -3.984 0.803 1.162 -1.39 +0.13", "Sc17 4.878 -2.735 -2.466 +2.08 -0.20", "O18 -4.080 3.598 -1.178 -1.38 +0.16", "O19 1.223 3.134 3.867 -1.37 +0.22", "O20 -3.584 -1.439 3.388 -1.38 +0.17"]}, "references": {"F_O(+1)": "One F lies on a 4-fold site of O, with 4 Sc at 2.18 to 2.31 Å and 5 O at 2.69 to 2.75 Å."}, "primitive_cell_Å": ["4.9169 4.9169 4.9169", "4.9169 -4.9169 -4.9169", "-4.9169 4.9169 -4.9169"], "supercell_matrix": [[1, 2, 1], [-2, -1, -1], [-1, 0, 1]], "nearest_image_Å": 13.9}, "run_times": ["r²SCAN relaxation in VASP, with core levels and a triplet's single point, 2 runs (160 to 161 atoms): 1,519 to 1,973 s each on 16 vCPUs (AMD EPYC).", "r²SCAN relaxation of the perfect cell in VASP, with core levels (160 atoms): 527 s on 16 vCPUs (AMD EPYC).", "r²SCAN single point in VASP, and its Bader charges in critic2, 3 runs (160 to 161 atoms): 238 to 363 s each on 16 vCPUs (AMD EPYC, Intel Xeon).", "r²SCAN single points without a core hole and with each, in VASP, from a semilocal warm-up, 4 runs (160 to 161 atoms): 602 to 2,155 s each on 16 vCPUs (AMD EPYC).", "HSE06 single point without a core hole, in VASP, from a semilocal warm-up, 3 runs (160 to 161 atoms): 1,832 to 2,877 s each on 16 vCPUs (AMD EPYC, Intel Xeon).", "HSE06 single point with a core hole, in VASP, from a semilocal warm-up, 7 runs (160 to 161 atoms): 1,684 to 2,953 s each on 16 vCPUs (AMD EPYC, Intel Xeon).", "PBEsol single points without a core hole and with each, in VASP, from a semilocal warm-up, 4 runs (160 to 161 atoms): 275 to 1,525 s each on 16 vCPUs (AMD EPYC, Intel Xeon).", "PBEsol single point without a core hole, in VASP, from a semilocal warm-up (160 atoms): 157 s on 16 vCPUs (AMD EPYC)."]}